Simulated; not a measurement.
{"formula": "Sc3Ni4Zn", "space_group": "R-3m", "property": "optical response and colour of a metal", "method": {"name": "r²SCAN", "program": "dft", "known_error": "In our tests on 21 metals, its reflectance near 633 nm missed the measured one by 4 percentage points in the median, but by 19 to 28 in copper, TiN and AuAl₂, and in an earlier test by 38 in VN."}, "notes": ["The spectrum is that of independent particles, without local fields or spin–orbit coupling. The free electrons' damping isn't calculated, but taken as 0.1 eV. The transitions between bands are smeared by 0.1 eV, and their lifetimes, which would smooth peaks and dips, are left out.", "A reflectance is a flat surface's at normal incidence, and the colour is that of its mirror reflection in daylight. They and ε are means over polarisations. The film is free-standing and has that mean ε, and the sunlight is AM1.5G. The sphere is far smaller than the wavelength, and a value for a range is a mean over photon energy. The dip is the lowest clear local minimum from 390 to 750 nm, and its place is only rough.", "The lowest plasmon is taken as the first energy at which ε₁ rises through zero with an ε₂ under 2, or under 5 if that zero is sharp. The strongest peak of energy loss can lie far higher. Over 8 eV ε₁ often grazes zero, so the plasmon can be many eV wide, and another zero could have counted. Its energy hasn't been tested against measurement."], "structure": {"cell": {"a": 4.345, "c": 21.277}, "sites": [["Sc", "3a", 0, 0, 0], ["Sc", "6c", 0, 0, 0.2437], ["Ni", "6c", 0, 0, 0.1235], ["Ni", "6c", 0, 0, 0.3763], ["Zn", "3b", 0, 0, 0.5]], "relaxed_in": "r²SCAN", "starting_structure": "a calculated one from the Alexandria database"}, "values": {"unscreened_plasma_energy_of_free_electrons_eV": 5.23, "least_unscreened_plasma_energy_over_polarisations_eV": 5.15, "polarisation_of_plasmon_and_onset": "none, as they are those of the mean ε", "lowest_plasmon_eV": 13.74, "interband_onset_eV": null, "reflectance_percent": {"450 nm": 39, "550 nm": 41, "633 nm": 48, "650 nm": 49}, "permittivity_at_633_nm": {"ε1": -2.2, "ε2": 10}, "dip_in_reflectance": {"wavelength_nm": 470, "reflectance_percent": 39}, "interband_ε2": {"0.5 eV": 77, "0.75 eV": 28, "1 eV": 14, "1.25 eV": 12, "1.5 eV": 9.6, "2 eV": 9.9, "3 eV": 12, "5 eV": 11}, "plasmonic_quality_−ε1/ε2_at_633_nm": 0.21, "colour_CIELAB": {"L*": 71, "a*": 4, "b*": 3, "C*": 5}, "sunlight_absorbed_by_an_opaque_piece_percent": 39, "daylight_through_a_10_nm_film_percent": 41, "width_of_hyperbolic_range_eV": 0.0, "absorption_of_a_small_sphere_in_water_um2_per_um3": {"400 to 700 nm": 20, "700 to 1350 nm": 8.0}, "mean_interband_ε2_from_800_to_2500_nm": 22}, "ground_state": {"method": "r²SCAN", "program": "dft", "energy_above_hull_meV_per_atom": 82, "magnetic_order": "none"}, "notes_on_the_results": {"notes": ["The free electrons' plasma energy is 5.23 eV (5.2 across c and 5.4 along c). The mean ε₁ first rises through zero at 2.19 eV, but with an ε₂ of 9.8 that is too damped to count as a plasmon. The lowest zero that is sharp, or has little loss, is the plasmon at 13.74 eV.", "Up to 8 eV, the mean ε₂ of the transitions between bands has a local peak of 12 at 3.8 eV. It is already over 1 at 0.3 eV, the lowest energy that is looked at, so no onset is given. A clear window, in which it stays under 1 just above the plasmon, is looked for only where the plasmon lies under 5 eV.", "At 633 nm, depending on the polarisation, it reflects 47% across c and 50% along c, a contrast of 3 points.", "The absorption of a small sphere of it in water has no strong, clear peak between 0.5 and 5 eV, but rises to 50 μm² per μm³ by 5 eV. The sphere's plasmon needs ε₁ near −3.5 and a small ε₂.", "From 3.92 eV to 4.54 eV, ε₁ is negative for one polarisation and positive for another, and that is the widest of several such stretches. But to count as hyperbolic it has to be larger in size than ε₂ in both, and no such range is 0.05 eV wide. Within that stretch it comes nearest at 4.20 eV, where ε is 0.96 + 11i across c and −2.2 + 11i along c."]}, "run_times": {"this_property": ["r²SCAN single point with independent-particle optics (8 atoms, 500 k-points, 132 bands, k·p interpolation between the k-points): 88 s on 4 vCPUs (Intel Xeon)."]}}